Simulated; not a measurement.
{"formula": "NiAlS2", "space_group": "I2_12_12_1", "property": "piezoelectric response", "method": {"name": "r²SCAN+U (U = 2.4 eV on Ni), from the Berry phases and stresses of strained cells, the Born charges and the vibrations at Γ, at 0 K, with those charges from Berry phases, and with the electronic permittivity in HSE06, in its magnetic order", "program": "dft", "known_error": "In our tests of r²SCAN on three crystals like wurtzite, d₃₃ was 2 to 20% from the measured one, and a soft crystal's coefficients, or those whose electrons' and atoms' parts largely cancel, can be much further off; none of those tests was on a magnet or was in r²SCAN+U."}, "notes": ["Perturbation theory here doesn't take r²SCAN with spin, so the electronic permittivity, on which k² and g rest in part, is HSE06's. In our tests HSE06's electronic permittivity was 5% below the measured one in MnO, and 7 to 25% below PBEsol+U's in four oxides.", "The coefficients are the independent ones of one domain, in Voigt's notation, with x along a and y in the plane of a and b. e is for a held strain, and d for a free crystal. Both change sign in the inverted crystal.", "The remaining notes are on the crystal's structure and ground state.", "r²SCAN's large moments can open a gap in a chalcogenide or pnictide of Fe, Co or Ni that is really a metal, as FeSe is, though a real gap may also be over twice as wide.", "r²SCAN can choose the wrong magnetic order, or give one to a crystal that really has none."], "values": {"largest_longitudinal_e_C_per_m2": 0.23, "largest_longitudinal_d_pC_per_N": 3.3, "largest_shear_d_pC_per_N": 4.8, "size_of_hydrostatic_d_pC_per_N": 1.0, "largest_longitudinal_g_mV_m_per_N": 48.6, "largest_thickness_coupling_k2_percent": 0.5, "largest_shear_thickness_coupling_k2_percent": 1.3, "largest_clamped_film_e31f_C_per_m2": 0.18, "largest_harvesting_figure_GPa": 0.46, "e_C_per_m2": {"e14": 0.11, "e16": -0.18, "e21": -0.07, "e22": -0.15, "e23": 0.02, "e25": 0.04, "e34": 0.03, "e36": 0.01}, "d_pC_per_N": {"d14": 2.6, "d16": -4.2, "d21": 1.1, "d22": -3.3, "d23": 1.1, "d25": 2.6, "d34": 0.6, "d36": 0.2}, "elastic_constants_GPa": {"C11": 124, "C12": 69.6, "C13": 52.4, "C22": 101, "C23": 70.2, "C33": 140, "C44": 47.8, "C55": 26.7, "C66": 46.3, "C15": -15.1, "C25": 7.2, "C35": 10.6, "C46": 3.3}}, "structure": {"cell": {"a": 5.114, "b": 5.395, "c": 10.299}, "sites": [["Ni", "4c", 0, 0.25, 0.112], ["Al", "4c", 0, 0.25, 0.6289], ["S", "4a", 0.7606, 0, 0.25], ["S", "4b", 0.25, 0.9901, 0]], "relaxed_in": "r²SCAN", "starting_structure": "a calculated one from the Alexandria database"}, "ground_state": {"method": "r²SCAN", "program": "dft", "energy_above_hull_meV_per_atom": 52, "magnetic_order": "ferromagnetic"}, "notes_on_the_results": {"notes": ["In r²SCAN the gap is under 0.3 eV, so the crystal was relaxed again in r²SCAN+U, with a U of 2.4 eV on Ni. These results are for that crystal, and the structure that is given is the one from which it began. The new cell is 3.8% larger, with the space group C2, and its gap on the k-mesh is 1.34 eV. Any axes, sites and symmetries in these results are that group's.", "The longitudinal e is largest in size along (x, y, z) = (−0.69, −0.69, 0.20), at +0.23 C/m². Of that, −0.51 comes from the electrons with the atoms held, and +0.74 from the atoms' shifts.", "A plate's most nearly longitudinal thickness vibration has a coupling k² of up to 0.5%, with the plate's normal along (x, y, z) = (−0.65, 0.73, 0.20). Along it, the static permittivity with the cell held is 7.6, and the stiffness against stretching is 135 GPa. A shear thickness vibration's k² is up to 1.3%, with the normal along (x, y, z) = (−0.96, 0.00, 0.29). Its motion is along (x, y, z) = (0.00, 1.00, 0.00), with an e of 0.20 C/m² in size and a stiffness at zero field of 44.6 GPa. The static permittivity along that normal is 7.6.", "In a film that its substrate holds in the plane, the transverse coefficient e₃₁,f, which is the charge on its faces for a stretch in the plane, is up to 0.18 C/m² in size, with the film's normal along (x, y, z) = (0.89, 0.12, 0.45). With that normal, e₃₁,f is −0.18 C/m² for a stretch along (x, y, z) = (0.24, 0.71, −0.66), against +0.17 for one across that. Of the −0.18, +0.53 comes from the electrons with the atoms held, and −0.71 from the atoms' shifts, to which the vibration at 440 cm⁻¹ (52% S and 48% Al, by kinetic energy) gives −0.44. The harvesting figure e₃₁,f²/ε is up to 0.46 GPa, with the normal along (x, y, z) = (0.89, 0.12, 0.44), where the film's relative permittivity is 8.1.", "In size, the largest longitudinal d is 3.3 pC/N, along b. The largest voltage coefficient g of a plate with electrodes on its faces, which is d over the free crystal's permittivity, both along its normal, is 48.6 mV m/N, along b. The largest shear coefficient of any cut is 4.8 pC/N in size, with the field along (x, y, z) = (0.58, 0.75, 0.33), and the shear in a plane that contains the field. The hydrostatic coefficient, which is the polarisation that an equal pressure on all sides gives, is 1.0 pC/N in size. For a field along the polar axis, in whichever sense gives the larger result, the least of the three principal strain coefficients is −2.5 pC/N.", "In r²SCAN+U the crystal relaxed again into space group C2. So the given structure's own values may differ.", "For comparison, the crystal was relaxed again and calculated wholly in PBEsol, with a U of 6.2 eV on Ni. Against the new cell's, its volume there is 0.3% larger, and its space group is I-42d. Its gap on the k-mesh is then 1.46 eV. That gives a largest longitudinal e of 0.19 C/m² and d of 2.5 pC/N. That relaxation, and any run in PBEsol with phonons or Berry phases, count in this record's times, but not in its values.", "The remaining notes are on the crystal's structure and ground state.", "The crystal's relaxation began in space group I-42d with 8 atoms in the primitive cell, and didn't keep that symmetry."]}, "run_times": {"this_property": ["r²SCAN+U single point, 5 runs (spin-polarised): from 24 s (16 atoms, 25 k-points, light settings) to 50 s (16 atoms, 50 k-points) on 4 vCPUs (Intel Xeon), summing to 3.2 min.", "r²SCAN+U single point (16 atoms, 144 k-points, spin-polarised): 49 s on 16 vCPUs (Intel Xeon).", "r²SCAN+U search for the lowest filling of the orbitals, 2 runs (16 atoms, 15 k-points, spin-polarised, light settings): 53 s to 4.9 min each on 4 vCPUs (Intel Xeon).", "r²SCAN+U relaxation (16 atoms, 50 k-points, spin-polarised, 8 steps): 43 s on 16 vCPUs (Intel Xeon).", "r²SCAN+U single point with band energies, 2 runs (8 atoms, 245 k-points, spin-polarised): 9 s (bands at 10 k-points) and 34 s (bands at 130 k-points) on 16 vCPUs (Intel Xeon).", "r²SCAN+U finite-difference Γ-point phonons with their ground state (8 atoms, 147 k-points, spin-polarised): 6.6 min on 16 vCPUs (Intel Xeon).", "r²SCAN+U single point with Berry-phase polarisation, 34 runs (8 atoms, spin-polarised): from 21 s to 64 s (both of those: 7×7×7 k-mesh) on 16 vCPUs (Intel Xeon), summing to 21 min.", "HSE06 single point (8 atoms, 60 k-points, spin-polarised): 7.0 min on 16 vCPUs (Intel Xeon).", "HSE06 DFPT permittivity and Born charges with their ground state (8 atoms, 60 k-points, further k-points of its own for the field's response, spin-polarised): 5.0 min on 32 vCPUs (Intel Xeon).", "PBEsol+U single point, 5 runs (spin-polarised): from 17 s (16 atoms, 24 k-points, light settings) to 70 s (16 atoms, 50 k-points) on 4 vCPUs (Intel Xeon), summing to 3.2 min.", "PBEsol+U single point (16 atoms, 144 k-points, spin-polarised): 32 s on 16 vCPUs (Intel Xeon).", "PBEsol+U search for the lowest filling of the orbitals, 2 runs (16 atoms, spin-polarised, light settings): 2.4 min (12 k-points) and 2.5 min (15 k-points) on 4 vCPUs (Intel Xeon).", "PBEsol+U relaxation (16 atoms, 50 k-points, spin-polarised, 7 steps): 26 s on 16 vCPUs (Intel Xeon).", "PBEsol+U single point with band energies (8 atoms, 245 k-points, bands at 130 k-points, spin-polarised): 28 s on 16 vCPUs (Intel Xeon).", "PBEsol+U single point with band energies (8 atoms, 245 k-points, bands at 5 k-points, spin-polarised): 32 s on 4 vCPUs (Intel Xeon).", "PBEsol+U DFPT Γ-point phonons, permittivity and Born charges with their ground state (8 atoms, 144 k-points, 288-point k-mesh for the field's response in a reduced basis, 800-point k-mesh for the sum of the electric susceptibility, spin-polarised): 7.2 min on 16 vCPUs (Intel Xeon).", "PBEsol+U single point with Berry-phase polarisation, 9 runs (8 atoms, 6×6×6 k-mesh, spin-polarised): 42 to 98 s each on 4 vCPUs (Intel Xeon), summing to 10 min.", "Together these used 17 vCPU-hours."]}}